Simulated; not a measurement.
{"formula": "ZnAlSbTe", "space_group": "R3m", "property": "point defect", "of": {"defect": "Eu on Zn's site"}, "method": {"name": "HSE06 supercell at one k-point, with the atoms held where r²SCAN+rVV10 left them after a search in PBEsol, and corrected for its size", "program": "VASP 6.6.1, with our DFT code for the band gap and the permittivities, and pydefect 0.10.1 for the correction", "known_error": "Levels of a 4f shell weren't checked against measurement, but in r²SCAN Eu's lay 1.1 and 2.9 eV nearer the valence band, in two crystals, than an empirical model of spectra puts them."}, "notes": ["Charges from +1 to −1 were calculated, in a supercell of 48 atoms whose images lie 11.5 Å apart. There, at one mean-value k-point, away from Γ, VASP relaxed eleven defect structures with PBEsol, and then, with r²SCAN+rVV10, the best at each charge that the defect held. A relaxation stops, often at its first step in the second functional, once it is predicted to gain under 4 meV more in the first or 8 meV in the second, and that gain is counted. One that runs out of steps may have up to 50 meV left. The size correction (after Kumagai and Oba) uses a static permittivity of 11.0 to 11.2 by axis.", "Each charge's spin was set by Hund's rule.", "The remaining notes are on the crystal's structure and ground state.", "The gap in r²SCAN+rVV10 is typically 20 to 30% too narrow, by our tests.", "With spin–orbit coupling a gap in r²SCAN+rVV10 is usually too narrow, so it needn't be nearer the real one than the gap without."], "caution": "Some of these results are doubtful; see the notes after them.", "values": {"stable_charges": null, "transition_levels": null}, "structure": {"cell": {"a": 4.33, "c": 21.197}, "sites": [["Zn", "3a", 0, 0, 0], ["Al", "3a", 0, 0, 0.4969], ["Sb", "3a", 0, 0, 0.1229], ["Te", "3a", 0, 0, 0.6225]], "relaxed_in": "r²SCAN+rVV10", "starting_structure": "a calculated one from the Alexandria database"}, "ground_state": {"method": "r²SCAN+rVV10", "program": "our DFT code", "energy_above_hull_meV_per_atom": 9, "magnetic_order": "none"}, "notes_on_the_results": {"notes": ["VASP then ran HSE06 on three of the defect's structures and on the perfect cell, with the atoms held. Those are the states that were stable in r²SCAN or might become so, with any other spin that lay lowest in PBEsol but that neither of the two could hold, and the hybrid hasn't tested any other charge. The valence-band top is the perfect cell's highest level, moved by r²SCAN's step from its k-point to the true top, and the gap of 2.1 eV is HSE06's by our DFT code. These values leave out spin–orbit coupling, which narrows the ground state's gap by 0.22 eV.", "Its levels in HSE06 aren't settled, since not every run finished soundly.", "Counting from the valence-band top, the study from r²SCAN+rVV10's energies, in the same gap, has no level in the gap.", "These further numbers aren't settled. By HSE06's own states, at 0 and −1, the charge is 0 throughout the gap."]}, "run_times": {"this_property": ["Our DFT code, r²SCAN single point, 2 runs (4 atoms): 4 s (108 k-points) and 7 s (392 k-points) on 4 vCPUs (Intel Xeon 6975P-C).", "Our DFT code, r²SCAN single point with band energies, 3 runs (4 atoms): from 6 s (196 k-points, bands at 4 k-points) to 7 s (108 k-points, bands at 9 k-points) on 4 vCPUs, summing to 20 s.", "Our DFT code, HSE06 single point (4 atoms, 108 k-points): 27 s on 16 vCPUs (AMD EPYC).", "Our DFT code, r²SCAN DFPT Γ-point phonons, permittivity and Born charges with their ground state (4 atoms, 196 k-points, further k-points of its own for the field's response): 30 s on 16 vCPUs (AMD EPYC).", "pydefect, finite-size charge corrections, 11 runs: 2 s each on 4 vCPUs, summing to 22 s.", "Its runs, timed or not, include those on the perfect crystal, and the semilocal search for the defect's structures."]}}